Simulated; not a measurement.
{"formula": "Cs2KNpO4", "space_group": "P2/m", "property": "band gap", "method": {"name": "HSE06, without phonons or spin–orbit coupling", "program": "dft", "known_error": "We have no test on such magnets, and in our tests on four magnetic dioxides of actinides HSE06 missed the measured gap by 0.3 eV on average."}, "notes": ["Spin–orbit coupling, which is left out, splits a partly filled f shell, and may change this gap markedly.", "Coordinates of k are in the reciprocal axes of the conventional cell.", "The remaining notes are on the crystal's structure and ground state.", "A partly filled 5f shell has several states in r²SCAN, and a calculation can end in one that is up to 0.1 eV per atom above the lowest, with another gap and another ranking of the magnetic orders.", "The ground state's moments on neptunium are the spins alone, without the orbital moments that spin–orbit coupling brings. The real moments on neptunium, and their order, may be quite different, or they may vanish.", "r²SCAN puts the filled 5f levels of neptunium too high and the empty ones too low, so the real gap may be much wider than r²SCAN's, as it was by 1.5 to 2 eV in our tests of three dioxides.", "r²SCAN can choose the wrong magnetic order, or give one to a crystal that really has none."], "caution": "The crystal's structure or ground state is in some doubt; see the notes after the results.", "values": {"band_gap_eV": 2.92, "gap_type": "direct", "valence_top_at": "zone-boundary point k = (0.5, 0.5, −0.5)", "conduction_bottom_at": "zone-boundary point k = (0.5, 0.5, −0.5)", "least_direct_gap_eV": 2.92, "band_gap_with_spin_orbit_eV": null}, "structure": {"cell": {"a": 6.675, "b": 3.648, "c": 7.215, "beta": 110.88}, "sites": [["Cs", "1a", 0, 0, 0], ["Cs", "1e", 0.5, 0.5, 0], ["K", "1f", 0, 0.5, 0.5], ["Np", "1g", 0.5, 0, 0.5], ["O", "2m", 0.3143, 0, 0.6598], ["O", "2n", 0.3102, 0.5, 0.3191]], "relaxed_in": "r²SCAN", "starting_structure": "a calculated one from the Alexandria database"}, "ground_state": {"method": "r²SCAN", "program": "dft", "energy_above_hull_meV_per_atom": 46, "band_gap_eV": 1.16, "band_gap_with_spin_orbit_eV": 0.98, "magnetic_order": "ferromagnetic", "kind_of_order_is_decided_in_this_method": false}, "notes_on_the_results": {"notes": ["Both edges belong to the majority spin.", "HSE06 with spin–orbit coupling isn't set up here for magnets. The change that the coupling makes in r²SCAN would leave a gap of 2.75 eV, but what it does to this partly filled shell there needn't hold in HSE06.", "The remaining notes are on the crystal's structure and ground state.", "The magnetic order is undecided, since the lowest states are too close to rank with confidence."]}, "run_times": {"this_property": ["HSE06 single point with band energies, 2 runs (8 atoms, 48 k-points, bands at 6 k-points, spin-polarised): 2.0 to 5.3 min each on 16 vCPUs (Intel Xeon).", "PBEsol+U single point, 3 runs (8 atoms, 16 k-points, spin-polarised): 11 to 30 s each on 4 vCPUs (Intel Xeon), summing to 58 s.", "PBEsol+U search for the lowest filling of the orbitals (8 atoms, 16 k-points, spin-polarised, light settings): 2.0 min on 4 vCPUs (Intel Xeon).", "Together these used 2.2 vCPU-hours."]}}